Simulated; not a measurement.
{"formula": "BaCo4Ge6", "space_group": "I-42m", "property": "a calculation that gave no result", "of": {"calculation": "the spins' linear response", "settings": {"transition": "Curie", "functional": "r2SCAN"}}, "method": {"name": "the spins' linear response, for the crystal as relaxed in r²SCAN", "program": "dft"}, "notes": ["The remaining notes are on the crystal's structure and ground state.", "r²SCAN puts the magnetic metals Cr, Fe and Co too low in energy beside many of their compounds, so one that has been made can seem unstable, most of all where that element is among its competing phases."], "caution": "The crystal's structure or ground state is in some doubt; see the notes after the results.", "structure": {"cell": {"a": 6.423, "c": 8.568}, "sites": [["Ba", "2a", 0, 0, 0], ["Co", "8i", 0.1625, 0.1625, 0.4085], ["Ge", "4c", 0, 0.5, 0], ["Ge", "8i", 0.1848, 0.1848, 0.6911]], "relaxed_in": "r²SCAN", "starting_structure": "a calculated one from the Open Quantum Materials Database"}, "ground_state": {"method": "r²SCAN", "program": "dft", "energy_above_hull_meV_per_atom": 155, "magnetic_order": "ferromagnetic", "kind_of_order_is_decided_in_this_method": false}, "notes_on_the_results": {"notes": ["The calculation in r²SCAN gave no ordering temperature. In this calculation the moments die, so there is nothing to couple.", "The remaining notes are on the crystal's structure and ground state.", "The magnetic order is undecided, since the lowest states are too close to rank with confidence. DFT often gives a metal weak moments that the real one lacks, so this one's may not be real."]}, "run_times": {"this_calculation": ["r²SCAN single point (11 atoms, 5×5×5 k-mesh, spin-polarised, light settings): 14 s on 4 vCPUs (AMD EPYC)."]}}